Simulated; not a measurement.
{"formula": "Mg2ZrSnO6", "space_group": "R3", "property": "Raman spectrum", "method": {"name": "harmonic modes at Γ, from force constants, Born charges and Raman tensors by perturbation theory in r²SCAN, with Placzek's formula for a powder's areas at 532 nm and 300 K, off resonance", "program": "The DFT code, with our own scripts for the modes, their symmetries and their areas", "known_error": "In our tests on 40 insulators, half of 110 measured Raman lines were met within 1.4%, and nine in ten within 7%; the line of largest area was the one that is measured strongest in 8 of 10 crystals (whose spectra we took from memory), and no efficiency was set against a measured one."}, "notes": ["Strongest means of largest area. Widths aren't calculated, and a narrow line may stand taller.", "Only a few kinds of bond are examined in naming a mode's motion, so it may also stretch others.", "Stability away from Γ wasn't calculated.", "The values leave out spin–orbit coupling.", "The remaining notes are on the crystal's structure and ground state.", "The gap in r²SCAN is typically 20 to 30% too narrow, by our tests."], "values": {"lines_allowed_by_symmetry": 18, "strongest_line_cm-1": 452, "strongest_line_percent_of_area": 17, "strongest_line_efficiency_1e-9_per_cm_per_sr": 41, "total_efficiency_1e-9_per_cm_per_sr": 240, "lines": [{"frequency_cm-1": 196, "symmetry": "A", "area_percent_of_strongest": 14, "kinetic_energy_and_motion": "Zr 38%, Mg 32%, Sn 27%"}, {"frequency_cm-1": 222, "symmetry": "E", "area_percent_of_strongest": 32, "kinetic_energy_and_motion": "Zr 48%, Sn 34%"}, {"frequency_cm-1": 252, "symmetry": "A", "area_percent_of_strongest": 38, "kinetic_energy_and_motion": "O 50%, Sn 22%"}, {"frequency_cm-1": 260, "symmetry": "E", "area_percent_of_strongest": 33, "kinetic_energy_and_motion": "O 77%, Mg 17%; stretches Mg–O"}, {"frequency_cm-1": 295, "symmetry": "E", "area_percent_of_strongest": 13, "kinetic_energy_and_motion": "O 82%"}, {"frequency_cm-1": 296, "symmetry": "A", "area_percent_of_strongest": 12, "kinetic_energy_and_motion": "Mg 67%, O 30%; stretches Mg–O"}, {"frequency_cm-1": 308, "symmetry": "E", "area_percent_of_strongest": 35, "kinetic_energy_and_motion": "Mg 41%, O 31%, Zr 16%"}, {"frequency_cm-1": 356, "symmetry": "A", "area_percent_of_strongest": 10, "kinetic_energy_and_motion": "Mg 55%, O 27%; stretches Mg–O"}, {"frequency_cm-1": 366, "symmetry": "E", "area_percent_of_strongest": 29, "kinetic_energy_and_motion": "Mg 58%, O 34%"}, {"frequency_cm-1": 416, "symmetry": "E", "area_percent_of_strongest": 27, "kinetic_energy_and_motion": "O 53%, Mg 46%; stretches Mg–O"}, {"frequency_cm-1": 418, "symmetry": "A", "area_percent_of_strongest": 29, "kinetic_energy_and_motion": "O 75%"}, {"frequency_cm-1": 452, "symmetry": "A", "area_percent_of_strongest": 100, "kinetic_energy_and_motion": "O 96%; stretches Mg–O"}, {"frequency_cm-1": 455, "symmetry": "E", "area_percent_of_strongest": 56, "kinetic_energy_and_motion": "O 94%; stretches Mg–O"}, {"frequency_cm-1": 513, "symmetry": "A", "area_percent_of_strongest": 14, "kinetic_energy_and_motion": "O 97%; stretches Mg–O"}, {"frequency_cm-1": 536, "symmetry": "E", "area_percent_of_strongest": 58, "kinetic_energy_and_motion": "O 94%"}, {"frequency_cm-1": 558, "symmetry": "A", "area_percent_of_strongest": 46, "kinetic_energy_and_motion": "O 96%; stretches Sn–O"}, {"frequency_cm-1": 612, "symmetry": "E", "area_percent_of_strongest": 20, "kinetic_energy_and_motion": "O 97%; stretches Sn–O"}, {"frequency_cm-1": 723, "symmetry": "A", "area_percent_of_strongest": 27, "kinetic_energy_and_motion": "O 100%; stretches Sn–O"}], "optical_modes_by_where_symmetry_allows_them": {"Raman and infrared": "9A + 9E"}, "mean_electronic_permittivity": 3.84}, "structure": {"cell": {"a": 5.262, "c": 14.176}, "sites": [["Mg", "3a", 0, 0, 0], ["Mg", "3a", 0, 0, 0.4961], ["Zr", "3a", 0, 0, 0.2098], ["Sn", "3a", 0, 0, 0.7063], ["O", "9b", 0.0338, 0.3601, 0.7713], ["O", "9b", 0.0349, 0.6695, 0.2725]], "relaxed_in": "r²SCAN", "starting_structure": "a calculated one from the Alexandria database"}, "ground_state": {"method": "r²SCAN", "program": "dft", "energy_above_hull_meV_per_atom": 35, "magnetic_order": "none"}, "notes_on_the_results": {"notes": ["In the vibration at 452 cm⁻¹, with the largest move of an atom taken as 0.1 Å, the first-order changes of length include +0.02 to +0.04 Å for Sn–O (2.03 to 2.13 Å long, and changing most at 2.03), −0.11 to +0.07 Å for Mg–O (2.04 to 2.22 Å long, and changing most at 2.04) and +0.03 Å for Zr–O (2.04 to 2.18 Å long).", "For the three strongest lines, the sites with at least 15% of the kinetic energy are: O1 (52%) and O2 (43%) in the A line at 452 cm⁻¹; O2 (62%) and O1 (32%) in the E line at 536 cm⁻¹; O2 (50%) and O1 (44%) in the E line at 455 cm⁻¹. An element's sites are numbered in the structure's order.", "Polar modes are given at their transverse frequencies, with only the Raman area that is scattered within about 15 cm⁻¹ of those. Their longitudinal and oblique waves scatter at other frequencies, up to 745 cm⁻¹, and are left out of the lines, the total and the shares."]}, "run_times": {"this_property": ["r²SCAN DFPT Γ-point phonons, permittivity and Born charges with their ground state (10 atoms, 98 k-points, further k-points of its own for the field's response): 14 s on 16 vCPUs (AMD EPYC).", "r²SCAN DFPT Raman tensors and χ⁽²⁾ with their ground state (10 atoms, 3×3×3 k-mesh, 5×5×5 k-mesh for the density and further k-points of its own for the field's response): 33 s on 16 vCPUs (AMD EPYC).", "Together these used 13 vCPU-minutes."]}}